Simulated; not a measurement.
{"formula": "HfTi3O8", "space_group": "P-1", "property": "point defect", "of": {"defect": "Sm on Hf's site"}, "method": {"name": "r²SCAN supercell at one k-point, searched from several starting structures in PBEsol, relaxed in VASP, given its energies by single points in our DFT code, corrected for its size, and set against HSE06's band edges, with the 4f electrons of Sm held in the core, as many as Sm³⁺ has", "program": "VASP 6.6.1 for the supercells' structures, with our DFT code for their energies, our DFT code for the band edges and the permittivity, and pydefect 0.10.1 for the correction", "known_error": "This sort of defect wasn't checked systematically, but donors' levels deeper than 0.1 eV were 0.4 eV from measured ones on average, and anion vacancies' 0.6 eV; any level at which the 4f shell of Sm gains or loses an electron is missing, and so is any charge that needs one; formation energies were 0.5 eV off for Schottky and Frenkel pairs, nearly all in halides, and a like calculation of neutral oxygen vacancies was 0.8 eV off. All those tests but the oxygen vacancies' had VASP's energies for the supercells, and not our DFT code's. The cells weren't relaxed again in our DFT code, which would usually change the energies only slightly. A capture's relaxation and emission peak are more sensitive to that."}, "notes": ["Charges from +3 to −1 were calculated, in a supercell of 96 atoms whose images lie 10.3 Å apart. There, at one mean-value k-point, away from Γ, VASP relaxed 13 defect structures with PBEsol, and then, with r²SCAN, the best at each charge that the defect held. A relaxation stops, often at its first step in the second functional, once it is predicted to gain under 4 meV more in the first or 8 meV in the second, and that gain is counted. One that runs out of steps may have up to 50 meV left. The size correction (after Kumagai and Oba) uses a static permittivity of 20 to 37 by axis.", "The 4f electrons of Sm are held in the core, so any band edge, level or trapping that they would bring is left out.", "The remaining notes are on the crystal's structure and ground state.", "The gap in r²SCAN is typically 20 to 30% too narrow, by our tests."], "caution": "Some of these results are doubtful; see the notes after them.", "values": {"host_band_gap_eV": 4.06, "stable_charges": null, "transition_levels": [{"charges": "+3/+1", "above_valence_band_eV": null, "below_conduction_band_eV": null}, {"charges": "+1/0", "above_valence_band_eV": null, "below_conduction_band_eV": null}, {"charges": "0/-1", "above_valence_band_eV": 0.97, "below_conduction_band_eV": 3.08}], "formation_energy_with_fermi_level_at_valence_band_top_eV": {"+3": null, "+2": null, "+1": null, "0": 2.84, "-1": 3.81}, "formation_energy_with_fermi_level_in_mid_gap_eV": 1.78, "growth_for_these_energies": {"favours_the_defect": "most", "chemical_potentials_from_elements_at_0_K_eV": {"Sm": -8.38, "Hf": -9.21}, "in_equilibrium_with": ["the phases into which the crystal would decompose, in its place", "O₂ gas at 1000 K and 1 bar", "solid TiO₂ from the Materials Project", "solid Sm₂Ti₄O₁₁ (structure by analogy)"]}, "unpaired_electrons_outside_4f_shells": {"+3": null, "+1": 0, "0": 1, "-1": 0}, "capture_of_a_carrier": {"charge_before": 0, "captures": "electron", "zero_phonon_line_eV": 3.08, "relaxation_energy_eV": 1.0, "mean_phonon_energy_meV": 62, "huang_rhys_factor": 16.1, "classical_barrier_to_nonradiative_capture_eV": 1.1, "emission_peak_if_radiative_eV": 2.09, "emission_width_at_300_K_eV": 0.64}}, "structure": {"cell": {"a": 4.891, "b": 5.16, "c": 9.853, "alpha": 91.16, "beta": 90.99, "gamma": 99.23}, "sites": [["Hf", "2i", 0.2148, 0.2923, 0.228], ["Ti", "2i", 0.2172, 0.2761, 0.7245], ["Ti", "2i", 0.2349, 0.7904, 0.5234], ["Ti", "2i", 0.2372, 0.7901, 0.0265], ["O", "2i", 0.0377, 0.0412, 0.3764], ["O", "2i", 0.0461, 0.0427, 0.8702], ["O", "2i", 0.0598, 0.5562, 0.3781], ["O", "2i", 0.0687, 0.5327, 0.881], ["O", "2i", 0.4231, 0.6312, 0.6524], ["O", "2i", 0.4411, 0.1368, 0.5934], ["O", "2i", 0.4409, 0.6567, 0.1605], ["O", "2i", 0.4441, 0.1448, 0.0863]], "relaxed_in": "r²SCAN", "starting_structure": "an ordered model of a disordered alloy, made by putting other elements into a structure from the Materials Project or the Crystallography Open Database and relaxing it with the learned potential PET-OMat"}, "ground_state": {"method": "r²SCAN", "program": "our DFT code", "energy_above_hull_meV_per_atom": 50, "magnetic_order": "none"}, "notes_on_the_results": {"notes": ["Aligned by the mean electrostatic potential, HSE06's valence-band top lies 0.63 eV below r²SCAN's, and its conduction-band bottom 0.57 eV above r²SCAN's, whose gap is 2.85 eV with the supercell's settings. These values leave out spin–orbit coupling, which hardly changes the ground state's gap. Unless it is said below, a deep level stays put while those edges move, so its depth changes by that edge's shift.", "The formation energies and levels are from single points in our DFT code with r²SCAN, at the same k-point, on the structures that VASP relaxed: the perfect cell's and the defect's at charges of +3, +2, +1, 0 and −1, and also as the trapped hole distorts it. The elements' energies are our DFT code's too, as the chemical potentials are. The structures, the spins, the orbitals that decide which states count and the relaxation that follows a capture are VASP's. So are r²SCAN's own gap and band edges above, and the energy by which the perfect crystal traps a carrier, which therefore compares only roughly with the energies here. Our DFT code holds the 4f electrons of Sm in the core too, with an f projector that was set by agreement with VASP.", "At a charge of −1, it has 7 O at 2.19 to 2.33 Å, where Hf had 7 O at 2.02 to 2.21 Å. At a charge of 0, with one unpaired electron and 48% of the atoms' spin on one O, it has 7 O at 2.18 to 2.35 Å, where Hf had 7 O at 2.02 to 2.21 Å. At a charge of +3, it has 8 O at 2.23 to 2.69 Å, where Hf had 7 O at 2.02 to 2.21 Å, and lies 0.6 Å off the site, and 5 O atoms have moved 0.6 to 0.7 Å off their sites.", "These energies put the crystal 50 meV per atom above its competing phases of other formulas, so it is taken as level with them, which narrows the chemical potentials' range or fixes them.", "At a charge of 0 the defect can capture an electron from the conduction-band bottom, which frees 3.08 eV. The atoms then move, by 3.0 amu^½ Å in mass-weighted distance, and give 1.00 eV to phonons, so the emission peaks at 2.09 eV. Of that relaxation, 0.20 eV is the correction for the cell's size, mostly for the ions' polarisation beyond it. The motion and its forces are only those within the cell. By the forces that set off that motion, the phonons' mean energy is 62 meV, and so the Huang–Rhys factor is 16. That makes the band 0.58 eV wide at half its height in the cold, and 0.64 eV at 300 K. The two states' parabolas cross 1.1 eV up, which is the classical barrier to capture without light. Any error in HSE06's gap passes into these energies. Stiff modes rule the phonons' mean energy, so the Huang–Rhys factor is a lower bound. This isn't the light of a transition within Sm's own d or f shells, which wasn't calculated. The electron is taken from its band's edge, though by this method it first traps itself in this crystal, by 0.32 eV, which would lower the zero-phonon line by as much. In our tests in GaN, this method's emission peaks were 0.15 to 0.9 eV too low.", "The closed shell at a charge of +1 came out unstable beside a stable open one, from whose structure it wasn't started. So a lower form or spin of it may have been missed, and its energy and levels aren't settled.", "These numbers aren't settled, and are only for information. With the Fermi level at the valence-band top, the formation energy came out at 2.91 eV at a charge of +1.", "O₂ is taken as no richer than at 1000 K and 1 bar, and all else is at 0 K. With the Fermi level less than 0.25 eV below the conduction-band bottom its energy is below zero, so it would form until it had pushed the Fermi level back. No growth is in equilibrium with so unstable a crystal. Its own atoms' chemical potentials are on average 0.05 eV higher than those that are used, and one element's may be several times that, which would shift the formation energies, but not the levels.", "Its structure at a charge of +1 isn't described here, and may differ by bonds that are broken or made. This Sm has no valence electron left to give once the defect's charge is −1, so at +3 the further holes are on the host's atoms, some of which may have formed a new bond. Only the nearest neighbours are listed, so longer bonds may be left out. In such a compound of Ti, HSE06's gap may be too wide as well as too narrow, and the levels' depths err with it. The edges' error also passes into the formation energies of charged states, and of those with a shallow or localised carrier.", "With two or more holes, this defect may have a lower structure than the search found, since two O atoms can then bond, and not every pair was tried. So the values that this is likeliest to change aren't given, and the others are for the structures that were found."]}, "run_times": {"this_property": ["Our DFT code, r²SCAN single point, 2 runs: 13 s (24 atoms, 40 k-points) and 19 s (96 atoms, 1 k-point) on 4 vCPUs.", "Our DFT code, r²SCAN single point, 6 runs (96 atoms, 1 k-point): from 10 s (charged cell) to 21 s (spin-polarised, charged cell) on 16 vCPUs (Intel Xeon), summing to 87 s.", "Our DFT code, HSE06 single point with band energies (24 atoms, 50 k-points, bands at 5 k-points): 3.5 min on 16 vCPUs (AMD EPYC).", "Our DFT code, r²SCAN single point with band energies (24 atoms, 96 k-points, bands at 4 k-points): 9 s on 16 vCPUs (AMD EPYC).", "Our DFT code, r²SCAN single point with band energies (24 atoms, 96 k-points, bands at 14 k-points): 78 s on 4 vCPUs (Intel Xeon).", "Our DFT code, r²SCAN DFPT Γ-point phonons, permittivity and Born charges with their ground state (24 atoms, 64 k-points, 64-point k-mesh for the density and further k-points of its own for the field's response): 1.7 min on 16 vCPUs (AMD EPYC).", "pydefect, finite-size charge corrections, 24 runs: 2 to 4 s each on 4 vCPUs, summing to 60 s.", "Its runs, timed or not, include those on the perfect crystal, and any on an element, but not those behind its hull of competing phases."]}}